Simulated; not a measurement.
{"formula": "CaMg2TeO6", "space_group": "R3", "property": "spin–orbit splittings at the band edges", "method": {"name": "r²SCAN with spin–orbit coupling", "program": "dft", "known_error": "In our tests on 11 semiconductors with no atom heavier than tellurium, r²SCAN's split-off energies were typically 5% under the measured ones (in Carrier and Wei, arXiv:cond-mat/0403409), while its gaps are usually too narrow, and its spin splittings have had only one test against measurement (Sakano et al., arXiv:1205.3005)."}, "notes": ["The bands, and so the gap, were made self-consistent with spin–orbit coupling, with no atom moved.", "Coordinates of k are in the reciprocal axes of the conventional cell.", "The remaining notes are on the crystal's structure and ground state.", "The gap in r²SCAN is typically 20 to 30% too narrow, by our tests."], "values": {"r²SCAN_gap_without_the_coupling_eV": 3.86, "r²SCAN_gap_with_the_coupling_eV": 3.86, "valence_top_at": "near k = (0.23, 0.22, 0.74)", "conduction_bottom_at": "Γ", "valence_spin_splitting_meV": 8, "conduction_spin_splitting_meV": 0, "conduction_spin_splitting_coefficient_α_eV_Å": "under 0.05"}, "structure": {"cell": {"a": 5.295, "c": 14.387}, "sites": [["Ca", "3a", 0, 0, 0], ["Mg", "3a", 0, 0, 0.2115], ["Mg", "3a", 0, 0, 0.7214], ["Te", "3a", 0, 0, 0.5185], ["O", "9b", 0.0248, 0.3436, 0.1175], ["O", "9b", 0.0714, 0.7004, 0.272]], "relaxed_in": "r²SCAN", "starting_structure": "a calculated one from the Alexandria database"}, "ground_state": {"method": "r²SCAN", "program": "dft", "energy_above_hull_meV_per_atom": 49, "magnetic_order": "none"}, "notes_on_the_results": {"notes": ["Without the coupling, neither edge is a threefold level that lies clear of the other bands, so no split-off energy is given.", "Spins at the valence edge: the band's two branches lie 7.9 meV apart. The edge is a valley away from the k-points at which time reversal makes them meet, so it has no linear coefficient. Of such points the band comes nearest to the edge at the zone-boundary point k = (0.5, 0, 0.5), 31 meV lower, near which its branches part by 2αk, with α of 0.05 eV Å roughly along [3 −3 1] and next to nothing across it.", "Spins at the conduction edge: the band's two branches lie within 1 meV of each other. Near Γ they have no splitting that is linear in k, or one with a coefficient under 0.05 eV Å. The fit gives about 0.015, which is too small to be resolved here."]}, "run_times": {"this_property": ["r²SCAN+SOC single point with band energies (10 atoms, 98 k-points, with a search for the band edges over many further k-points): 19 s on 16 vCPUs (AMD EPYC)."]}}